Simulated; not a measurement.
{"what": "Modifying a surface, as before an etch: added S, on a rearranged form of bare C54-TiSi₂(001)", "coverage": "1 S atom in the cell, which is 0.6 per nm², or 1/8 for each (1×1) cell of the unreconstructed face", "series": "The coverage changes, through 1, 6, 8, 12, 18 and 24 in the cell.", "method": "Plane-wave PAW DFT in our DFT code, with a smooth cutoff centred on 570 eV, a Γ-centred 3×3 mesh, a dipole correction, and Gaussian smearing of 0.2 eV, extrapolated to zero. Slabs and gases were relaxed in r²SCAN+rVV10. RPBE and rev-vdW-DF2 are single points on the r²SCAN+rVV10 structures and lattice, and of those only rev-vdW-DF2 has dispersion. The cell keeps the untreated lattice, so a modified layer can be strained. Energies have no zero-point, thermal or spin–orbit terms, and none is a barrier. Each slab's energy had a search for lower electronic states, spin-polarised ones included. Each gas is the lowest of a few shapes, in each functional's own lowest spin, which needn't be the measured ground state.", "starting_surface": "Ti₃₂Si₆₄, over 156.7 Å². The slab was cut from the bulk crystal, with 4 atomic layers. The lowest 2 are held at the bulk's places. This four-layer slab takes a slight (2×1) distortion, which is calculated and not a measured one. All that, and any count in its name, describes the surface as it was first made. A further search with nothing added, on learned potentials and then in DFT, found a rearranged form, which is the start here. Its energy against the first, in eV a cell, is -1.05 in r²SCAN+rVV10, -0.67 in RPBE and -0.69 in rev-vdW-DF2. Back bonds broken: 12 Si–Ti and 5 Si–Si. New ones: 1 Ti–Ti, 6 Si–Si and 7 Si–Ti. Atoms other than H, N, O, S and halogens that lie over 1.2 Å from the first places that they best match: 5 Si (up to 3.8 Å; 1 lifted, by up to 1.5) and 2 Ti (up to 3.9 Å). Its top, from which heights count, lies 1.5 Å above the first form's. A real surface needn't have this form.", "search": "Basin hopping with short anneals, on the learned potentials PET-MAD-XS and PET-MAD-S (1.6), which have no spin, tried 4,691 structures, with the added atoms on the surface, in its bonds and beneath it. The lowest from a search that began on the surface as it was first made was a start and a candidate too. The lowest structures at a neighbouring coverage (after a further search) and with other added elements were also tried here, first on a learned potential. The surface's own atoms could move, but none was added or lost. A structure didn't count if a molecule had come off, if two like added atoms had bonded, if one lay among the held atoms, or if it stood over 6 Å above the starting top. DFT calculated 18 of them and relaxed 13, with PET-MAD-S choosing the optimiser's steps. DFT ranked them without spin, apart from the few that had a search for lower states. The lowest in this cell needn't be the real surface's form, nor one that it can reach.", "known_errors": "This surface's values haven't been checked against measurements. On elemental metals, r²SCAN+rVV10 overbound 14 measured adatoms by a mean 12% of their bonds (0.41 eV), and RPBE erred by 5%. Against nine measured enthalpies of reactions among main-group gases, the bare electronic energies were off by a mean 2% (0.16 eV) in r²SCAN+rVV10, 8% in RPBE, 5% in rev-vdW-DF2 and 2% in HSE06. Against four of tungsten's fluorides, which also lack spin–orbit coupling, r²SCAN+rVV10 overbound by a mean 7% (0.9 eV). Removal energies haven't been checked against measurements, and aren't etch rates. They can jump by several eV between coverages, with how well the hole heals. Of about 1,600 whose remaining atoms another calculation also reached, a fifth were over 10% lower with the rest in its lowest known form. RPBE's removal energies can be far below the others'. In one test each on Si, TiN and HfO₂, relaxing the slabs in RPBE at its own volume raised them by 1, 5 and 19% (up to 0.65 eV), which closed under a fifth of that difference. A second search, twice as hard and from another seed, ended over 0.05 eV a cell above or below the first in 3 of 78 plain overlayers, and in 33 of 76 rebuilt layers. Those 33 differed by a median 3% of the mean reaction energy (0.04 eV), and four by over 10%. On the same structures and one k-point, VASP differed from our DFT code by a mean 0.7% in both 173 reaction energies (0.01 eV) and 100 removal energies (0.03 eV). Lower structures can still have been missed. A rebuilt layer's shift of levels depends on the structure that its search ended in, which all the methods share. In 76 such layers a second search moved it by a mean 22% (0.24 eV) in r²SCAN+rVV10, and by up to 2 eV, with a change of sign. It moved 78 plain overlayers' shifts by a mean 4%, and seven of those by 0.05 to 0.5 eV.", "lowest_structure_in_r²SCAN+rVV10": "Back bonds broken in the cell: 1. Added atoms that lie beneath a neighbour: 0.", "reaction_energies_eV (negative is downhill)": [{"reaction": "1/2 S₂(g) → S(surface)", "mean_from_the_starting_surface": {"r²SCAN+rVV10": -3.01, "RPBE": -2.39, "rev-vdW-DF2": -2.87}, "methods_on_its_sign": "they agree"}, {"reaction": "S(g) → S(surface)", "mean_from_the_starting_surface": {"r²SCAN+rVV10": -5.43, "RPBE": -4.73, "rev-vdW-DF2": -5.33}, "methods_on_its_sign": "they agree"}, {"reaction": "H₂S(g) → S(surface) + H₂(g)", "mean_from_the_starting_surface": {"r²SCAN+rVV10": -2.19, "RPBE": -1.62, "rev-vdW-DF2": -2.1}, "methods_on_its_sign": "they agree"}], "taking_off_an_atom": {"about": "The energy to take one atom of the surface into the gas, alone or with ligands from within 5 Å. PET-MAD-S ranked up to 12 unlike atoms that have enough within that reach, mostly with only their own and the nearest others, and DFT relaxed what the easiest of those left behind. That had no further search, so each value is an upper bound on its reaction's energy in this cell. A lone atom was taken from a modified site. Bonds and moves are net changes, since a like atom can drop into the hole. Only these products were tried.", "from_this_surface": [{"leaves_as": "Ti(g)", "its_unpaired_electrons_in_r²SCAN+rVV10": 4, "energy_eV": {"r²SCAN+rVV10": 7.61, "RPBE": 7.2, "rev-vdW-DF2": 7.88}, "methods_on_the_sign": "they agree", "bonds_cut": {"Si–Ti": 5, "Ti–S": 1}, "atoms_tried": 1, "largest_move_of_the_rest_Å": 0.27}, {"leaves_as": "SiS(g)", "its_unpaired_electrons_in_r²SCAN+rVV10": 0, "energy_eV": {"r²SCAN+rVV10": 4.59, "RPBE": 3.4, "rev-vdW-DF2": 4.23}, "methods_on_the_sign": "they agree", "bonds_cut": {"Si–Ti": 2, "Si–Si": 2, "Ti–S": 1, "Si–S": 1}, "its_ligands": "It had 1 of its 1 ligand already.", "atoms_tried": 8, "largest_move_of_the_rest_Å": 0.44, "with_the_rest_in_its_lowest_known_form": {"about": "Another calculation reached a lower structure of the remaining atoms, by taking SiO off the surface with added O (1 in the cell). Getting there from this one may take several hops, which weren't calculated.", "energy_eV": {"r²SCAN+rVV10": 4.28, "RPBE": 3.07, "rev-vdW-DF2": 3.86}}}], "from_the_starting_surface": [{"leaves_as": "Ti(g)", "its_unpaired_electrons_in_r²SCAN+rVV10": 4, "energy_eV": {"r²SCAN+rVV10": 6.74, "RPBE": 6.46, "rev-vdW-DF2": 7.1}, "methods_on_the_sign": "they agree", "bonds_cut": {"Ti–Ti": 1, "Si–Ti": 6}, "atoms_tried": 8, "largest_move_of_the_rest_Å": 0.59}]}, "the_modified_layer": {"about": "All in r²SCAN+rVV10, as means over each group. For the surface's own atoms, two numbers are the values before and after the modification. Bonds are judged by distance. A back bond joins two of the starting surface's atoms, other than H and terminal groups, and counts as broken once it's 25% longer or another atom has gone into it. ICOHP (more negative for a stronger covalent bond, and not a bond energy) and the bond order ICOBI come from our DFT code's own, still provisional projection, and compare only between bonds of the same elements. Bader's charges are left out where their basins are in doubt. Löwdin's depend on the projection, and show only trends.", "added_atoms": [{"atoms": "1 S, bonded to 2 Si and 1 Ti", "height_over_those_Å": 1.38, "Bader_charge_e": -1.25, "Löwdin_charge_e": -0.23, "S–Ti": {"length_Å": 2.467, "ICOHP_eV": -2.56, "ICOBI": 0.5}, "S–Si": {"length_Å": 2.293, "range_Å": [2.18, 2.41], "ICOHP_eV": -4.99, "ICOBI": 0.72}}], "lowest_and_highest_added_atom_over_the_starting_top_Å": [-0.25, -0.25], "mean_distance_to_the_nearest_like_added_atom_Å": {"S": 12.55}, "the_surface's_atoms": [{"atoms": "2 Si, bonded to 1 S of the added atoms", "rise_Å": -0.06, "Bader_charge_e": [-0.56, 0.01], "change_of_Löwdin_charge_e": 0.21, "back_bonds_an_atom": {"before": 6.0, "kept": 5.5, "broken": 0.5}, "kept_back_bonds": {"to": "Si, Ti", "length_Å": [2.621, 2.654], "ICOHP_eV": [-2.62, -2.47], "ICOBI": [0.447, 0.407]}}, {"atoms": "1 Ti, bonded to 1 S of the added atoms", "rise_Å": -0.01, "Bader_charge_e": [1.26, 1.31], "change_of_Löwdin_charge_e": 0.01, "back_bonds_an_atom": {"before": 6.0, "kept": 5.0, "broken": 1.0}, "kept_back_bonds": {"to": "Si", "length_Å": [2.604, 2.609], "ICOHP_eV": [-1.97, -2.01], "ICOBI": [0.421, 0.422]}}], "broken_back_bonds_in_the_cell": 1}, "levels_eV": {"work_function_before_and_after": {"r²SCAN+rVV10": [4.5, 4.53], "RPBE": [4.3, 4.33], "rev-vdW-DF2": [4.58, 4.62]}, "its_change": {"r²SCAN+rVV10": 0.03, "RPBE": 0.03, "rev-vdW-DF2": 0.03}}, "other_structures": {"others_that_r²SCAN+rVV10_relaxed_to_within_0.01_to_0.2_eV_a_cell": 5, "some_with_other_sites_or_bonds (which needn't be the next lowest)": [{"r²SCAN+rVV10_energy_above_this_one_eV_a_cell": 0.01, "added_atoms": "1 S bonded to 1 Si and 2 Ti. Broken bonds of the surface's own: 1."}, {"r²SCAN+rVV10_energy_above_this_one_eV_a_cell": 0.37, "added_atoms": "1 S bonded to 1 Si and 2 Ti. Broken bonds of the surface's own: 0."}]}, "structure": {"about": "Relaxed in r²SCAN+rVV10, in Cartesian Å, and without its 48 deepest atoms.", "cell": [[12.547, 0.0, 0.0], [-1.763, 12.492, 0.0], [0.0, 0.0, 26.0]], "added": ["S 10.96 3.99 9.73"], "others": ["Si 4.23 10.22 9.98", "Si 0.04 11.58 9.19", "Si 7.49 4.06 9.11", "Si 7.79 10.02 9.11", "Ti 2.50 11.63 8.48", "Si 8.58 7.94 8.47", "Ti 10.32 10.11 8.46", "Ti 5.74 8.62 8.45", "Si 6.72 6.15 8.44", "Si 0.46 9.44 8.43", "Ti 5.01 4.03 8.42", "Si 3.02 9.03 8.41", "Si 5.54 11.40 8.39", "Ti 9.51 5.47 8.39", "Ti 6.96 1.67 8.37", "Si 4.04 6.49 8.37", "Si 2.34 4.63 8.36", "Si 11.17 7.65 8.35", "Si 9.53 2.65 8.33", "Si -0.14 4.79 8.32", "Ti 8.19 12.38 8.32", "Ti 1.32 7.01 8.30", "Si 4.35 1.63 8.23", "Si 12.49 0.14 8.18", "Ti -0.06 10.99 6.37", "Ti 8.07 9.42 6.35", "Ti 7.19 4.67 6.35", "Si 0.10 3.49 6.34", "Si 3.42 0.47 6.32", "Si 5.34 9.98 6.32", "Ti 2.81 3.10 6.32", "Si 9.94 4.08 6.31", "Ti 11.66 6.23 6.30", "Si 9.76 11.44 6.29", "Si 2.73 10.39 6.29", "Si 5.50 2.62 6.29", "Si 6.33 7.30 6.29", "Si 1.00 1.16 6.28", "Si 10.76 8.85 6.28", "Si 8.92 6.80 6.27", "Si 4.49 5.24 6.27", "Ti 6.17 0.04 6.27", "Ti 10.82 1.53 6.26", "Ti 3.60 7.82 6.25", "Si 0.87 8.37 6.24", "Si 1.82 5.69 6.24", "Si 8.08 2.03 6.20", "Si 7.16 12.00 6.17"]}, "run_times": ["r²SCAN+rVV10 relaxation of the starting surface in our DFT code, with other functionals' single points, 2 runs (96 atoms): 1,681 to 2,673 s each on 16 vCPUs (AMD EPYC, Intel Xeon).", "r²SCAN+rVV10 relaxations of a gas in our DFT code, with other functionals' single points, 6 runs (1 to 3 atoms): 29 to 671 s each on 8 vCPUs (AMD EPYC).", "r²SCAN+rVV10 relaxations with the treatment undone, in our DFT code (96 atoms): 329 s on 32 vCPUs (AMD EPYC).", "r²SCAN+rVV10 relaxations of the surfaces that products leave behind, in our DFT code, with other functionals' single points, 2 runs (95 atoms): 2,823 to 4,772 s each on 32 vCPUs (AMD EPYC, Intel Xeon).", "basin hopping on the learned potentials PET-MAD-XS and PET-MAD-S (1.6), 4 runs (97 atoms): 699 to 1,066 s each on 16 vCPUs (AMD EPYC, Intel Xeon).", "r²SCAN+rVV10 relaxations of a coverage's candidates in our DFT code, with other functionals' single points (97 atoms): 15,466 s on 32 vCPUs (Intel Xeon).", "relaxations with a learned potential, and not DFT (97 atoms): 4 s on one shared H100."]}